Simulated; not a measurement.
{"formula": "CoF3", "space_group": "C2/c", "property": "altermagnetism and spin splitting", "method": {"name": "r²SCAN+U (U = 2.3 eV on Co)", "program": "dft", "known_error": "Its classing of a given order agreed with a second analysis for all 137 antiferromagnets in our tests, and r²SCAN overstated the largest splitting by 40% in the one metal that we set against photoemission (Yang et al., arXiv:2405.12575)."}, "notes": ["A mean splitting is over a k-mesh with points where symmetry allows no splitting, which in our tests made it typically 5% too low, and can hide most of a small one.", "The search can miss an order that alternates from cell to cell, which would be no altermagnet. In our tests on 166 altermagnets that such a search had put below all other sorts of order, a missed one cut that lead by over 25% in a quarter of them, and lay below the altermagnet in two.", "The remaining notes are on the crystal's structure and ground state.", "In our tests on five chlorides and bromides, the gap in r²SCAN with a U was up to 1.5 eV too narrow. We have tested no fluoride, whose gap may be several eV too narrow.", "r²SCAN+U can choose the wrong magnetic order, or give one to a crystal that really has none.", "With a U, an order of the d orbitals can distort a crystal far more than it really does."], "structure": {"cell": {"a": 8.714, "b": 4.946, "c": 5.327, "beta": 123.16}, "sites": [["Co", "4c", 0.25, 0.25, 0], ["F", "4e", 0, 0.6334, 0.25], ["F", "8f", 0.1907, 0.0495, 0.253]], "relaxed_in": "r²SCAN+U (U = 2.3 eV on Co)", "starting_structure": "a measured one from the Crystallography Open Database"}, "values": {"is_altermagnet": true, "largest_spin_moment_within_a_sphere_μB": 3.11, "wave_type": "d", "mean_splitting_in_the_top_1_eV_of_filled_states_eV": 0.061, "mean_splitting_in_the_bottom_1_eV_of_empty_states_eV": 0.029, "largest_splitting_in_those_filled_states_eV": 0.273, "is_clearly_below_other_sorts_of_order": true, "best_other_order_less_best_altermagnet_meV_per_magnetic_atom": 35}, "measured": ["Measured on CoF3 (rhombohedral VF3 type, R-3c): ordered moment 4.4 μB (for Co, neutron diffraction).", "Measured on CoF3 (R-3c): ordered moment 4.4 μB (for Co, 4.2 K)."], "ground_state": {"method": "r²SCAN+U", "program": "dft", "energy_above_hull_meV_per_atom": 0, "magnetic_order": "antiferromagnetic"}, "notes_on_the_results": {"notes": ["In the calculated order, spins are opposed in all of the Co–Co pairs at 3.63 Å and in all at 3.66 Å. The real crystal's pattern can be another.", "It is an altermagnet, of d-wave type. No translation or inversion takes one spin's atoms to the other's, but a twofold rotation does. So the two spins' bands are split, with a sign that changes across two surfaces through Γ. Of the orders that were searched, the best that isn't an altermagnet lies 35 meV per Co higher. That compares the best order of each sort on the structure and k-points of the search's rougher runs, and so leaves out what each gains by relaxing.", "The splittings leave out spin–orbit coupling, and are between each band and the same band of the other spin at its k-point. The largest splitting found in the top 1 eV of the filled states is 0.27 eV, between −0.87 and −0.59 eV from the valence top, at a point near k = (0.08, 0.33, −0.25). Bands are paired in order of energy, which understates a splitting where they cross. Here k is in the reciprocal axes of the conventional cell.", "Its class and wave type belong to the distorted crystal, and can be others in space group R-3c, with which the relaxation began.", "The remaining notes are on the crystal's structure and ground state.", "The crystal's relaxation began in space group R-3c with 8 atoms in the primitive cell, and didn't keep that symmetry."]}}